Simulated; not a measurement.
{"formula": "CoCrGeO6", "space_group": "P4_2nm", "property": "magnetic ground state among collinear orders", "method": {"name": "r²SCAN+U (U = 2.3 eV on Co and 1 eV on Cr)", "program": "dft", "known_error": "On oxides and halides with a U in our tests, it told rightly whether a magnet has a net moment or is an antiferromagnet in 158 of 184, missed measured ordered moments by 0.3 μB on average, and gave an order to 10 of 11 that really have none. Its competing phases and elements may have used one too. Put on one zero, their energies agreed within 0.13 meV per atom in nine of ten, but about one magnetic run in fifty ended in another state."}, "notes": ["The moments are spins alone, and a site's is that within a sphere whose radius is about 0.4 of its atom's shortest bond.", "A label such as O1 counts that element's sites, in the structure's order.", "The polarisation is averaged over about 0.1 eV."], "caution": "Some of these results are doubtful; see the notes after them.", "values": {"magnetic_order": "ferromagnetic", "kind_of_order_is_decided_in_this_method": true, "net_moment_μB_per_formula_unit": 1.0, "magnetisation_T": 0.14, "site_moments_μB": {"Co": -0.15, "Cr": 1.5, "O1": -0.09, "O2": -0.1, "O3": -0.14}, "spin_polarisation_at_fermi_level_percent": 100, "whole_band_gap_of_the_insulating_spin_eV": 2.12, "list_of_orders": [{"order": "parallel spins", "energy_meV_per_magnetic_atom": 0}, {"order": "spins opposed in none of the Cr–Cr pairs at 4.36 Å and all at 5.30 Å", "energy_meV_per_magnetic_atom": 20}, {"order": "spins opposed in all of the Cr–Cr pairs at 4.36 Å and half at 5.30 Å", "energy_meV_per_magnetic_atom": 42}, {"order": "spins opposed in half of the Cr–Cr pairs at 4.36 Å and half at 5.30 Å", "energy_meV_per_magnetic_atom": 44}]}, "structure": {"cell": {"a": 4.359, "c": 8.63}, "sites": [["Co", "2a", 0, 0, 0], ["Cr", "2a", 0, 0, 0.3333], ["Ge", "2a", 0, 0, 0.6678], ["O", "4c", 0.1963, 0.1963, 0.8333], ["O", "4c", 0.1952, 0.1952, 0.1676], ["O", "4c", 0.1964, 0.1964, 0.5002]], "relaxed_in": "r²SCAN+U (U = 2.3 eV on Co and 1 eV on Cr)", "starting_structure": "a calculated one from the Alexandria database"}, "ground_state": {"method": "r²SCAN+U", "program": "dft", "energy_above_hull_meV_per_atom": 98}, "notes_on_the_results": {"notes": ["By their coarse meshes of k-points, the list's energies can be several meV off.", "This is the lowest state found from 18 collinear starts. The list's distances and energies, per Cr, are from rougher runs with fewer k-points, on the structure relaxed from parallel spins. The list leaves out the state without moments, which lies at +962.", "The electrons with a U may settle in several states, and this is the lowest that a search found in this cell. A run that starts from free atoms' orbitals, with high parallel spins, ends instead in another metallic state with moments of 2.5 μB. That lies 99 meV per atom above the lowest state that a search of the orbitals finds, with both on a starting guess that a learned potential had relaxed and DFT hadn't.", "It is a half-metal, with its gap in the minority spin.", "The crystal comes out as a metal with its U, which suits insulators: a U favours moments, and an order of charges or orbitals that would open a gap can be missed."]}}